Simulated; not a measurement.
{"formula": "Ni9GaSn2", "space_group": "P4/mmm", "property": "Bader charges", "method": {"name": "r²SCAN, with Bader's analysis of the density", "program": "our DFT code", "known_error": "In our tests on over 100 crystals, our DFT code's and VASP's mean charges of an element differed by 0.01 e in the median, and by about 0.3 e at most, in perchlorates, where our DFT code's match a calculation with all the electrons."}, "notes": ["Sites are numbered by element in the order of the structure's list, and are given only where an element's atoms differ by 0.05 e or more.", "A Bader charge is not an oxidation state: in a salt it's usually smaller, and in an alloy it also counts how the atoms share the space.", "Our own script averages the atoms' charges, and gives any maximum of the density on a bond between two like atoms of a non-metal or metalloid to those atoms.", "Electrons between the atoms, as in an electride, count as an atom's unless the density has a maximum there.", "The values leave out spin–orbit coupling.", "The remaining notes are on the crystal's structure and ground state.", "r²SCAN can give a metal moments that are too large, or that the real one lacks, and can choose the wrong order."], "caution": "The crystal's structure or ground state is in some doubt; see the notes after the results.", "structure": {"cell": {"a": 3.653, "c": 10.851}, "sites": [["Ni", "1a", 0, 0, 0], ["Ni", "2e", 0, 0.5, 0.5], ["Ni", "2g", 0, 0, 0.3288], ["Ni", "4i", 0, 0.5, 0.1551], ["Ga", "1c", 0.5, 0.5, 0], ["Sn", "2h", 0.5, 0.5, 0.3279]], "relaxed_in": "r²SCAN", "starting_structure": "a calculated one from the Alexandria database"}, "values": {"mean_charges_e": {"Ni": -0.18, "Ga": 0.44, "Sn": 0.58}, "charges_of_unlike_sites_e": {"Ni1": -0.1, "Ni2": -0.19, "Ni3": -0.21, "Ni4": -0.18}, "mean_basin_volumes_Å3": {"Ni": 11.6, "Ga": 11.1, "Sn": 14.7}}, "ground_state": {"method": "r²SCAN", "program": "our DFT code", "energy_above_hull_meV_per_atom": 9, "magnetic_order": "antiferromagnetic", "kind_of_order_is_decided_in_this_method": false}, "notes_on_the_results": {"notes": ["The remaining notes are on the crystal's structure and ground state.", "The magnetic order is undecided, since the lowest states are too close to rank with confidence."]}, "run_times": {"this_property": ["Our DFT code, r²SCAN single point with Bader charges (24 atoms, 392 k-points, spin-polarised): 79 s on 16 vCPUs (AMD EPYC)."]}}